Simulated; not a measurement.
{"formula": "RhPdAuSn", "space_group": "Pmmm", "property": "band gap", "method": {"name": "HSE06, without phonons or spin–orbit coupling", "program": "dft", "known_error": "In our tests HSE06 closed several narrow gaps, of up to 0.3 eV, and an optical one of 0.75 eV. A zero can also be false where the real crystal has a lower symmetry."}, "values": {"band_gap_eV": 0.0, "band_gap_with_spin_orbit_eV": null}, "structure": {"cell": {"a": 3.798, "b": 4.071, "c": 4.241}, "sites": [["Rh", "1a", 0, 0, 0], ["Pd", "1g", 0, 0.5, 0.5], ["Au", "1d", 0.5, 0, 0.5], ["Sn", "1f", 0.5, 0.5, 0]], "relaxed_in": "r²SCAN", "starting_structure": "a calculated one from the Alexandria database"}, "ground_state": {"method": "r²SCAN", "program": "dft", "energy_above_hull_meV_per_atom": 47, "band_gap_eV": 0.0, "band_gap_with_spin_orbit_eV": 0.0, "magnetic_order": "none"}, "notes_on_the_results": {"notes": ["HSE06 with spin–orbit coupling wasn't run, since so plain a metal would have no gap with it either."]}, "run_times": {"this_property": ["HSE06 single point with band energies (4 atoms, 250 k-points, bands at 11 k-points): 14 s on 16 vCPUs (AMD EPYC)."]}}